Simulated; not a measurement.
{"material": "CuSn with Al on 3 of 10 Sn sites", "family": "alloyed compounds of solder joints and wire bonds", "design": {"compound": "CuSn", "pad_additive": "none", "pad_percent": 30, "solder_additive": "Al", "solder_percent": 30}, "formula": "Cu10Sn7Al3", "started_from": "a structure of the plain compound from a list of calculated crystals, which a learned potential may have relaxed", "space_group_of_that_start": "P6_3/mmc", "method": "r²SCAN, at 0 K, with the cell and atoms relaxed and without spin–orbit coupling", "check_against_measurements": {"summary": "For plain compounds the change of volume passed its check against diffraction, where differences between two missed by 1.6 percentage points (root mean square, 106 crystals), or 2.1 for those of Fe and Co (19). So did an additive's effect on it in alloys without Fe or Co, missing by 0.8 in 10 series. The heat was compared with calorimetry on 52 crystals, and on 11 additions, whose effects it missed by 3.7 kJ for each mole of atoms, against a bar of 2.5, and the energy above rivals is unchecked.", "properties": {"change of volume": {"bar": "missed, with an error in an additive's effect of 1.01 percentage points in alloys with Fe or Co, the only ones that missed, against a bar of 1 and 1.7 for predicting no change", "least_change_taken_as_resolved": "2.2 percentage points"}, "heat of reaction": {"bar": "missed, with an error in a change of 11 kJ for each mole of atoms, against a bar of 8 and 27 for predicting no change", "least_change_taken_as_resolved": "11.1 kJ/mol of atoms"}}}, "warnings": "The compound is in the lowest of the ordered structures that were tried, which isn't always the one that is known, and it may form only when hot or under pressure. Most measured compounds of Cu, Ni, Fe and Co give out more heat than is calculated, so a positive heat needn't mean that one doesn't form. The rivals are the elements and a list of binary compounds, calculated in the same way, with no solid solutions or ternary compounds. Phonons aren't tested.", "volume_change_on_forming_from_the_solid_elements_percent": -1.71, "heat_of_formation_kJ_per_mole_of_atoms": -3.9, "energy_above_its_rivals_kJ_per_mole_of_atoms": 8.54, "rivals_lowest_mixture_by_shares_of_the_atoms": {"Sn": 0.187, "Cu9Al4": 0.487, "CuSn": 0.325}, "largest_move_of_an_atom_on_relaxing_angstrom": 0.18, "largest_strain_of_the_cells_shape_percent": 1.1, "passes_the_test_of_stability": false, "test_of_stability": "On relaxing, no atom moves by over 0.6 Å and the cell's shape strains by at most 12%. The crystal also lies at most 5 kJ for each mole of atoms above its rivals, or, if the compound without additives already lies above its own rivals, at most 5 kJ more than that.", "volume_cubic_angstrom_per_atom": 17.451, "density_g_per_cm3": 7.362, "structure_before_relaxing": {"cell_angstrom": [[6.3822, 0.0, 0.0], [0.0, 7.0244, 0.0], [-0.0604, -3.5122, 7.8287]], "symbols": ["Cu", "Cu", "Al", "Sn", "Cu", "Cu", "Sn", "Al", "Cu", "Cu", "Sn", "Al", "Cu", "Cu", "Sn", "Sn", "Cu", "Cu", "Sn", "Sn"], "fractional_positions": [[0.2, 0.4, 0.8], [0.5, 0.5, -0.0], [0.55, 0.51667, 0.7], [0.85, 0.28333, 0.9], [0.4, 0.8, 0.6], [0.7, 0.9, 0.8], [0.75, 0.91667, 0.5], [0.05, 0.68333, 0.7], [0.0, 0.0, 0.0], [0.3, 0.1, 0.2], [0.35, 0.11667, 0.9], [0.65, 0.88333, 0.1], [0.6, 0.2, 0.4], [0.9, 0.3, 0.6], [0.95, 0.31667, 0.3], [0.25, 0.08333, 0.5], [0.8, 0.6, 0.2], [0.1, 0.7, 0.4], [0.15, 0.71667, 0.1], [0.45, 0.48333, 0.3]]}, "structure_after_relaxing": {"cell_angstrom": [[6.4017, -0.0154, 0.0246], [-0.0171, 6.9415, 0.0243], [-0.0218, -3.4441, 7.842]], "symbols": ["Cu", "Cu", "Al", "Sn", "Cu", "Cu", "Sn", "Al", "Cu", "Cu", "Sn", "Al", "Cu", "Cu", "Sn", "Sn", "Cu", "Cu", "Sn", "Sn"], "fractional_positions": [[0.21063, 0.41071, 0.7918], [0.50216, 0.50864, -0.00321], [0.55961, 0.51625, 0.70215], [0.8473, 0.28792, 0.8966], [0.39012, 0.78333, 0.60915], [0.70113, 0.88364, 0.80044], [0.74739, 0.9137, 0.50482], [0.04109, 0.68514, 0.70475], [-0.00807, -0.00145, -0.00239], [0.30858, 0.09536, 0.1964], [0.35213, 0.11075, 0.89715], [0.6479, 0.88277, 0.09416], [0.60304, 0.19419, 0.39927], [0.89673, 0.31458, 0.60409], [0.94957, 0.31384, 0.29905], [0.25199, 0.08629, 0.5034], [0.79815, 0.61151, 0.19806], [0.09755, 0.70011, 0.40616], [0.15032, 0.7168, 0.09385], [0.45268, 0.48589, 0.30431]]}, "additives_sites": "One ordered arrangement, the lowest that the learned potential PET-MAD found on relaxing candidates. It also gave the starting volume.", "unused_percentage": "Where the design's additive is \"none\", nothing is added, and the percentage beside it has no effect.", "run_times": ["search of arrangements with the learned potential PET-MAD (20 atoms): 79 s on 16 vCPUs (AMD EPYC).", "r²SCAN relaxation of the cell, 2 runs (20 atoms): 802 to 2,070 s each on 16 vCPUs (Intel Xeon).", "r²SCAN bands in the DFT code (20 atoms): 166 s on 16 vCPUs (Intel Xeon)."]}